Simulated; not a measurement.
{"formula": "BaHfSi3O9", "space_group": "P-6c2", "property": "point defect", "of": {"defect": "K on Ba's site"}, "method": {"name": "DD-RSH-CAM supercell at one k-point, with the atoms held where r²SCAN left them after a search in PBEsol, and corrected for its size", "program": "VASP 6.6.1, with our DFT code for the band gap and the permittivities, and pydefect 0.10.1 for the correction", "known_error": "Four deep acceptors' levels were 0.4 to 1.2 eV deeper than measured."}, "notes": ["Charges from +1 to −1 were calculated, in a supercell of 84 atoms whose images lie 10.0 Å apart. There, at one mean-value k-point, away from Γ, VASP relaxed ten defect structures with PBEsol, and then, with r²SCAN, the best at each charge that the defect held. A relaxation stops, often at its first step in the second functional, once it is predicted to gain under 4 meV more in the first or 8 meV in the second, and that gain is counted. One that runs out of steps may have up to 50 meV left. The size correction (after Kumagai and Oba) uses a static permittivity of 8.5 to 8.9 by axis.", "VASP then ran DD-RSH-CAM on four of the defect's structures and on the perfect cell, with the atoms held. Those are the states that were stable in r²SCAN or might become so, and the hybrid hasn't tested any other charge. The valence-band top is the perfect cell's highest level, moved by r²SCAN's step from its k-point to the true top, and the gap of 8.8 eV is DD-RSH-CAM's by our DFT code. These values leave out spin–orbit coupling, which hardly changes the ground state's gap. DD-RSH-CAM's share of exact exchange falls from 100% at short range to 36% at long range, which is the inverse of the crystal's electronic permittivity, and is half way between at 0.3 Å. Where a band edge is made of d levels whose shell isn't full, DD-RSH-CAM's gap can be far too wide: by 1 to 3 eV in the monoxides from MnO to NiO (Liu et al., 2020, J. Phys.: Condens. Matter 32, 015502). In our tests it is 0.7 eV too wide in TiO₂, whose shell is empty, and in LiCoO₂, whose cobalt has no moment, it is 6.5 eV where HSE06 gives 4.2.", "Only the nearest neighbours are listed, so longer bonds may be left out.", "The remaining notes are on the crystal's structure and ground state.", "The gap in r²SCAN is typically 20 to 30% too narrow, by our tests."], "caution": "Some of these results are doubtful; see the notes after them.", "structure": {"cell": {"a": 6.772, "c": 10.021}, "sites": [["Ba", "2a", 0, 0, 0], ["Hf", "2c", "1/3", "2/3", 0], ["Si", "6k", 0.4443, 0.0529, 0.25], ["O", "6k", 0.4202, 0.2827, 0.25], ["O", "12l", 0.0869, 0.4081, 0.1165]], "relaxed_in": "r²SCAN", "starting_structure": "a calculated one from the Materials Project"}, "values": {"host_band_gap_eV": 8.83, "stable_charges": [0, -1], "further_charges_may_be_stable": true, "transition_levels": [{"charges": "0/-1", "above_valence_band_eV": 2.31, "below_conduction_band_eV": 6.53}]}, "ground_state": {"method": "r²SCAN", "program": "our DFT code", "energy_above_hull_meV_per_atom": 0, "magnetic_order": "none"}, "notes_on_the_results": {"notes": ["As the Fermi level rises through the gap, the defect's charge goes from 0 to −1. (0/−1) lies 2.31 eV above the valence-band top and 6.53 eV below the conduction-band bottom. No positive state was found to be stable in the gap (but no starting structure put a second hole into the first one's distortion).", "Counting from the valence-band top, the study from r²SCAN's energies, in HSE06's gap of 6.5 eV, has (0/−1) at 1.33 eV. That puts (0/−1) 5.15 eV below HSE06's conduction-band bottom. That study's energy at a charge of 0 isn't plain r²SCAN's, whose self-interaction tends to spread a carrier. The trapped hole's energy is taken from its orbital, as calculated in the same structure without that carrier.", "At a charge of −1, it has 6 O at 2.87 Å, where Ba had 6 O at 2.78 Å. At a charge of 0, with one unpaired electron and 82% of the atoms' spin on one O, it has 6 O at 2.75 to 2.94 Å, where Ba had 6 O at 2.78 Å.", "At a charge of +1, DD-RSH-CAM leaves a force of 2.2 eV/Å, net of any in the perfect cell, on an atom of a localised state that misses being stable by 0.37 eV, so that state might gain up to some tenths of an eV by relaxing. With self-interaction taken out, the study in r²SCAN traps a hole 1.33 eV from the valence-band top, at a charge of 0. Methods can differ by half an eV or more on such a carrier, even on one structure."]}, "run_times": {"this_property": ["Our DFT code, r²SCAN DFPT permittivity and Born charges with their ground state (28 atoms, 48 k-points, further k-points of its own for the field's response): 22 s on 16 vCPUs (AMD EPYC).", "Our DFT code, RPA@r²SCAN dielectric matrix at one q-point with its ground state (28 atoms, 4 k-points, 1,660 empty bands, 150 eV screening cutoff): 65 s on 16 vCPUs (AMD EPYC).", "Our DFT code, DD-RSH-CAM single point (28 atoms, 18 k-points): 81 s on 16 vCPUs (AMD EPYC).", "Our DFT code, DD-RSH-CAM's screened stand-in single point with band energies (28 atoms, 18 k-points, bands at 1 k-point): 77 s on 16 vCPUs (AMD EPYC).", "Our DFT code, r²SCAN single point (28 atoms, 48 k-points): 12 s on 4 vCPUs (AMD EPYC 9R45).", "Our DFT code, HSE06 single point with band energies (28 atoms, 18 k-points, bands at 1 k-point): 69 s on 16 vCPUs (AMD EPYC).", "Our DFT code, r²SCAN single point with band energies (28 atoms, 75 k-points, bands at 4 k-points): 25 s on 4 vCPUs (AMD EPYC).", "Our DFT code, r²SCAN DFPT Γ-point phonons, permittivity and Born charges with their ground state (28 atoms, 48 k-points, further k-points of its own for the field's response): 93 s on 16 vCPUs (AMD EPYC).", "pydefect, finite-size charge corrections, 16 runs: 2 to 4 s each on 4 vCPUs (AMD EPYC), summing to 38 s.", "Its runs, timed or not, include those on the perfect crystal, and the semilocal search for the defect's structures."]}}